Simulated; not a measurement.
{"formula": "La6ZnGe2", "space_group": "Immm", "property": "magnetic ground state among collinear orders", "method": {"name": "r²SCAN", "program": "dft", "known_error": "On metals with no moment on V to Ni or in an f shell in our tests, it told rightly whether a magnet has a net moment or is an antiferromagnet in 4 of 7, gave moments to 7 of 18 that have no magnetic order, and made weak magnets' moments several times too large. Its competing phases and elements may have used any of our builds. Put on one zero, their energies agreed within 0.13 meV per atom in nine of ten, but about one magnetic run in fifty ended in another state."}, "structure": {"cell": {"a": 10.083, "b": 10.479, "c": 10.6}, "sites": [["La", "8l", 0, 0.1933, 0.2586], ["La", "8m", 0.296, 0, 0.3347], ["La", "8n", 0.2642, 0.1687, 0], ["Zn", "2a", 0, 0, 0], ["Zn", "2c", 0.5, 0.5, 0], ["Ge", "4g", 0, 0.3386, 0], ["Ge", "4j", 0.5, 0, 0.1188]], "relaxed_in": "r²SCAN", "starting_structure": "a calculated one from the Alexandria database"}, "values": {"magnetic_order": "none", "kind_of_order_is_decided_in_this_method": true, "net_moment_μB_per_formula_unit": 0.0}, "ground_state": {"method": "r²SCAN", "program": "dft", "energy_above_hull_meV_per_atom": 67}, "notes_on_the_results": {"notes": ["No lower state came from starting with parallel or opposed spins."]}}